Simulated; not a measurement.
{"formula": "Sr2BN2F", "space_group": "Pnma", "property": "point defect", "of": {"defect": "B vacancy"}, "method": {"name": "HSE06 supercell at one k-point, with the atoms held where r²SCAN left them after a search in PBEsol, and corrected for its size", "program": "VASP 6.6.1, with our DFT code for the band gap and the permittivities, and pydefect 0.10.1 for the correction", "known_error": "This sort of defect wasn't checked systematically, but donors' levels deeper than 0.1 eV were 0.3 eV from measured ones on average, and anion vacancies' 0.5 eV."}, "notes": ["Charges from +3 to −3 were calculated, in a supercell of 72 atoms whose images lie 9.9 Å apart. There, at one mean-value k-point, away from Γ, VASP relaxed 33 defect structures with PBEsol, and then, with r²SCAN, the best at each charge that the defect held. A relaxation stops, often at its first step in the second functional, once it is predicted to gain under 4 meV more in the first or 8 meV in the second, and that gain is counted. One that runs out of steps may have up to 50 meV left. The size correction (after Kumagai and Oba) uses a static permittivity of 9.4 to 10.4 by axis.", "Each charge's spin was chosen at a k-point that splits degenerate levels, and in PBEsol unless another came close there, so a higher one may be the true one. Only the nearest neighbours are listed, so longer bonds may be left out.", "The remaining notes are on the crystal's structure and ground state.", "The gap in r²SCAN is typically 20 to 30% too narrow, by our tests."], "caution": "Some of these results are doubtful; see the notes after them.", "structure": {"cell": {"a": 9.865, "b": 3.908, "c": 10.197}, "sites": [["Sr", "4c", 0.0262, 0.25, 0.1616], ["Sr", "4c", 0.1767, 0.25, 0.5201], ["B", "4c", 0.2289, 0.25, 0.8276], ["N", "4c", 0.1472, 0.25, 0.9337], ["N", "4c", 0.3173, 0.25, 0.7293], ["F", "4c", 0.4538, 0.25, 0.1005]], "relaxed_in": "r²SCAN", "starting_structure": "a measured one from the Crystallography Open Database"}, "values": {"host_band_gap_eV": 3.74, "stable_charges": [2, 1, 0, -1, -3], "transition_levels": [{"charges": "+2/+1", "above_valence_band_eV": 1.07, "below_conduction_band_eV": 2.67}, {"charges": "+1/0", "above_valence_band_eV": 2.58, "below_conduction_band_eV": 1.16}, {"charges": "0/-1", "above_valence_band_eV": 2.87, "below_conduction_band_eV": 0.87}, {"charges": "-1/-3", "above_valence_band_eV": 3.74, "below_conduction_band_eV": 0.0}]}, "ground_state": {"method": "r²SCAN", "program": "our DFT code", "energy_above_hull_meV_per_atom": 0, "magnetic_order": "none"}, "notes_on_the_results": {"notes": ["VASP then ran HSE06 on seven of the defect's structures and on the perfect cell, with the atoms held. Those are the states that were stable in r²SCAN or might become so, and the hybrid hasn't tested any other charge. The valence-band top is the perfect cell's highest level, moved by r²SCAN's step from its k-point to the true top, and the gap of 3.7 eV is HSE06's by our DFT code.", "As the Fermi level rises through the gap, the defect's charge goes from +2 to +1, then 0, then −1, then −3. (+2/+1) lies 1.07 eV above the valence-band top and 2.67 eV below the conduction-band bottom. (+1/0) lies 2.58 eV above the valence-band top and 1.16 eV below the conduction-band bottom. (0/−1) lies 2.87 eV above the valence-band top and 0.87 eV below the conduction-band bottom. (−1/−3) lies 3.74 eV above the valence-band top and 0.00 eV below the conduction-band bottom. It takes more than one electron at once (negative U), and there the charge −2 lies 0.31 eV higher.", "Counting from the valence-band top, the study from r²SCAN's energies, in the same gap, has (+2/+1) at 0.89 eV; (+1/0) at 2.45 eV; (0/−1) at 2.78 eV; (−1/−3) at 3.68 eV.", "At a charge of −3, its 2 nearest N (at first 1.34 Å away) move about 0.3 Å outwards. At a charge of −1, one N atom nearby moves 1.6 Å, into the empty site, and then has 1 N at 1.40 Å. At a charge of 0, with one unpaired electron and 88% of the atoms' spin on two N, one N atom nearby moves 1.6 Å, into the empty site, and then has 1 N at 1.31 Å. At a charge of +1, with two unpaired electrons and 90% of the atoms' spin on two N, one N atom nearby moves 1.5 Å, into the empty site, and then has 1 N at 1.26 Å. At a charge of +2, with one unpaired electron and 95% of the atoms' spin on two N, its 2 nearest N (at first 1.34 Å away) move about 0.75 Å inwards, and two N have formed a bond of 1.18 Å.", "At a charge of +3, HSE06 leaves a force of 1.3 eV/Å, net of any in the perfect cell, on an atom of a localised state that misses being stable by 0.36 eV, so that state might gain up to some tenths of an eV by relaxing.", "At a charge of −1 or above, the vacancy's holes can bond the anions around it in many ways. So further starting structures brought those anions together, or moved one towards the empty site. The most promising new structures, if any, were also relaxed in r²SCAN, and count where it finds them clearly lower. A still lower one isn't ruled out. That near the conduction-band bottom, and at so high a charge, (−1/−3) may not lie in the gap at all, given the error of the correction for the cell's size.", "HSE06 often makes so wide a gap too narrow, by a few tenths of an eV or, in the widest, by over 2 eV, so levels may lie further from one edge or both than is given, and one just inside the true gap may be missed."]}, "run_times": {"this_property": ["Our DFT code, r²SCAN single point (24 atoms, 24 k-points): 14 s on 4 vCPUs (AMD EPYC).", "Our DFT code, HSE06 single point (24 atoms, 12 k-points): 58 s on 16 vCPUs (AMD EPYC).", "Our DFT code, r²SCAN single point with band energies (24 atoms, 48 k-points, bands at 4 k-points): 24 s on 4 vCPUs (AMD EPYC).", "Our DFT code, r²SCAN DFPT Γ-point phonons, permittivity and Born charges with their ground state (24 atoms, 24 k-points, further k-points of its own for the field's response): 51 s on 16 vCPUs (AMD EPYC).", "pydefect, finite-size charge corrections, 41 runs: 2 to 3 s each on 4 vCPUs, summing to 94 s.", "Its runs, timed or not, include those on the perfect crystal, and the semilocal search for the defect's structures."]}}